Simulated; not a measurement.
{"formula": "Sc6CSe3S2", "space_group": "C2/m", "property": "electric field gradients and quadrupole couplings", "method": {"name": "r²SCAN", "program": "dft", "known_error": "In our tests on 74 crystals, 83 quadrupole couplings of various elements lay typically 10% from the measured ones, and within 25% four times in five, though small ones can be far off."}, "notes": ["The gradients are for atoms at rest. Vzz is the tensor's principal value of largest size. A coupling is the size of eQVzz/h, for the isotope's tabulated quadrupole moment Q (Stone, IAEA, INDC(NDS)-0833, 2021). A site's number counts its element's sites in the structure's order."], "caution": "Some of these results are doubtful; see the notes after them.", "values": {"sites": {"Sc1": {"Vzz_1e21_V_per_m2": -2.04, "asymmetry": 0.21, "Vzz_axis": "towards a neighbouring C", "isotope": "45Sc", "quadrupole_coupling_size_MHz": 10.8, "highest_NQR_line_MHz": 2.31}, "Sc2": {"Vzz_1e21_V_per_m2": -2.11, "asymmetry": 0.15, "Vzz_axis": "towards a neighbouring C", "isotope": "45Sc", "quadrupole_coupling_size_MHz": 11.2, "highest_NQR_line_MHz": 2.4}, "C": {"Vzz_1e21_V_per_m2": 0.07, "asymmetry": 0.13}, "Se1": {"Vzz_1e21_V_per_m2": -5.09, "asymmetry": 0.57}, "Se2": {"Vzz_1e21_V_per_m2": -3.52, "asymmetry": 0.94}, "S": {"Vzz_1e21_V_per_m2": -1.38, "asymmetry": 0.03, "isotope": "33S", "quadrupole_coupling_size_MHz": 2.32, "highest_NQR_line_MHz": 1.16}}}, "structure": {"cell": {"a": 6.407, "b": 11.086, "c": 6.509, "beta": 109.05}, "sites": [["Sc", "4i", 0.2279, 0, 0.7845], ["Sc", "8j", 0.2205, 0.1502, 0.2115], ["C", "2a", 0, 0, 0], ["Se", "2d", 0, 0.5, 0.5], ["Se", "4h", 0, 0.1726, 0.5], ["S", "4g", 0, 0.3341, 0]], "relaxed_in": "r²SCAN", "starting_structure": "a calculated one from the Alexandria database"}, "ground_state": {"method": "r²SCAN", "program": "dft", "energy_above_hull_meV_per_atom": 0, "magnetic_order": "none"}, "notes_on_the_results": {"notes": ["At C, Se1, Se2 and S, a coarser mesh of k-points may change the gradient by up to a quarter, or by 0.04 × 10²¹ V/m² where it is small.", "Where the asymmetry is near 1, Vzz's sign and axis say little."]}, "run_times": {"this_property": ["r²SCAN single point with electric field gradients, 2 runs (12 atoms): 14 s (448 k-points) and 24 s (840 k-points) on 16 vCPUs (AMD EPYC)."]}}